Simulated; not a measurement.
{"formula": "C12H12AgK5N2O22S4", "space_group": "P-1", "property": "effective masses", "method": {"name": "r²SCAN+rVV10 without spin–orbit coupling or phonons, as the bare bands' conductivity masses, averaged over each edge's carriers at 300 K", "program": "The DFT code and BoltzTraP2 26.3.1"}, "notes": ["A carrier's mass is the harmonic mean over directions.", "The distance to the next band is the least at one k-point, among the states within 0.1 eV of the edge.", "A density-of-states mass gives the effective density of states at 300 K, and can lie under the conductivity mass where a band isn't parabolic.", "Values are capped at 50 mₑ. A heavier mass is only rough, and the interpolation's noise can make it far too light.", "Coordinates of k are in the reciprocal axes of the conventional cell.", "The remaining notes are on the crystal's structure and ground state.", "r²SCAN+rVV10 puts Cu's and Ag's filled d levels too high, so such a compound's gap is typically 0.8 to 1.5 eV too narrow, and can close."], "caution": "Some of these results are doubtful; see the notes after them.", "values": {"electron_mass_mₑ": 18, "electron_masses_by_direction_mₑ": {"at 3° from a": 10, "at 4° from the normal to the ab plane": 14, "normal to the ac plane": "over 50"}, "electron_density_of_states_mass_mₑ": 9.5, "effective_density_of_conduction_states_at_300_K_per_cm3": 7.4e+20, "conduction_bottom_at": "zone-boundary point k = (0.5, 0.5, 0.5)", "distance_to_the_next_conduction_band_eV": 0.06, "hole_mass_mₑ": 27, "hole_masses_by_direction_mₑ": {"at 19° from the normal to the ab plane": 13, "at 31° from the normal to the bc plane": 40, "at 20° from b": "over 50"}, "hole_density_of_states_mass_mₑ": 13, "effective_density_of_valence_states_at_300_K_per_cm3": 1.2e+21, "valence_top_at": "zone-boundary point k = (0.5, 0, 0.5)", "distance_to_the_next_valence_band_eV": 0.0}, "structure": {"cell": {"a": 6.926, "b": 8.982, "c": 11.032, "alpha": 87.51, "beta": 84.58, "gamma": 77.68}, "sites": [["K", "1a", 0, 0, 0], ["K", "2i", 0.2406, -0.0082, 0.5296], ["K", "2i", 0.4131, 0.1178, 0.1944], ["Ag", "1c", 0, 0.5, 0], ["C", "2i", 0.2253, 0.5409, 0.598], ["C", "2i", 0.2182, 0.595, 0.7129], ["C", "2i", 0.3231, 0.3906, 0.5721], ["C", "2i", 0.312, 0.501, 0.805], ["C", "2i", 0.4054, 0.282, 0.6657], ["C", "2i", 0.3957, 0.3513, 0.7833], ["O", "2i", 0.0404, 0.1662, 0.3484], ["O", "2i", 0.0427, 0.2494, 0.1346], ["O", "2i", 0.0843, 0.808, 0.3645], ["O", "2i", 0.116, 0.593, 0.1596], ["O", "2i", 0.2158, 0.874, 0.7748], ["O", "2i", 0.2653, 0.4427, 0.3713], ["O", "2i", 0.3065, 0.8355, 0.1282], ["O", "2i", 0.3601, 0.1193, 0.9252], ["O", "2i", 0.4295, 0.2184, 0.4192], ["O", "2i", 0.4786, 0.1429, 0.651], ["O", "2i", 0.4625, 0.3327, 1.0111], ["N", "2i", 0.3388, 0.3485, 0.4488], ["H", "2i", 0.2057, 0.5106, 0.1981], ["H", "2i", 0.1706, 0.8392, 0.2981], ["H", "2i", 0.1577, 0.6136, 0.526], ["H", "2i", 0.0598, 0.7144, 0.335], ["H", "2i", 0.192, 0.6721, 0.1377], ["H", "2i", 0.3209, 0.5467, 0.8935], ["S", "2i", 0.0789, 0.7766, 0.7529], ["S", "2i", 0.4816, 0.2337, 0.9078]], "relaxed_in": "r²SCAN+rVV10", "starting_structure": "a measured one from the Crystallography Open Database"}, "ground_state": {"method": "r²SCAN+rVV10", "program": "dft", "energy_above_hull_meV_per_atom": 274, "magnetic_order": "none"}, "notes_on_the_results": {"notes": ["The conduction band comes within 0.02 eV of its bottom at the zone-boundary point k = (0.5, 0, 0.5) too.", "Electrons, whose edge lies at the zone-boundary point k = (0.5, 0.5, 0.5): 10.3 mₑ at 3° from a, 14.0 at 4° from the normal to the ab plane and 1000 normal to the ac plane, with a harmonic mean of 17.6. Their band comes within 0.02 eV of that edge at the zone-boundary point k = (0.5, 0, 0.5), where the gap counts as direct. Their density-of-states mass, with all bands and valleys, is 9.52 mₑ. At the edge's own wavevector, the next band lies 0.24 eV higher. Among the states within 0.1 eV of the edge, that vertical distance falls to about 0.06 eV.", "Holes, whose edge lies at the zone-boundary point k = (0.5, 0, 0.5): 13.0 mₑ at 19° from the normal to the ab plane, 40.4 at 31° from the normal to the bc plane and 96 at 20° from b, with a harmonic mean of 26.8. Their density-of-states mass, with all bands and valleys, is 13.1 mₑ. At the edge's own wavevector, the next band lies 0.09 eV lower. Among the states within 0.1 eV of the edge, that vertical distance falls to zero.", "The remaining notes are on the crystal's structure and ground state.", "Its volume ends 8% smaller than in the measured structure from which it began."], "on_the_method": {"known_error": "We have no test on bands as narrow as its electrons' and holes', whose masses depend strongly on the functional, and whose real carriers often hop as small polarons."}}, "run_times": {"this_property": ["r²SCAN+rVV10 single point with band energies, 4 runs (58 atoms, 18 k-points): from 27 s (bands at 46 k-points) to 89 s (bands at 320 k-points) on 16 vCPUs, summing to 4.2 min.", "BoltzTraP2, band interpolation and Boltzmann transport (58 atoms, 7 bands, 153 irreducible k-points): 2 s on 4 vCPUs (AMD EPYC).", "Together these used 68 vCPU-minutes."]}}